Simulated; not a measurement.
{"series": "Al(C2H5)3Br* → Al(C2H5)2Br* + C2H5*, on the clean faces of conductors", "what_changes": "the face", "about": "These values are gathered from the members' own records, and the series may have further members that aren't given here. A pair of members is compared in the methods that have both. The methods disagree on it if two put it in opposite orders, each by more than any stated margin, and it's otherwise too close to tell if one is within that margin. Signs are counted likewise. A percentage is null where the mean size is within the margin. Agreement between methods doesn't show that they're right.", "quantities": [{"quantity": "the reaction's energy, in eV", "methods_and_checks": ["Plane-wave PAW DFT. rev-vdW-DF2 made the structures and vibrations, from starts that learned potentials proposed, and r²SCAN+rVV10, optB88-vdW and RPBE are single points on those structures. optB88-vdW is close kin to rev-vdW-DF2, so their agreement shows little, and RPBE has no dispersion, so it binds large fragments too weakly. A star marks what is adsorbed. Each fragment is alone in its cell on a clean face, where a film that grows is crowded and rough. Energies are electronic, with no zero-point energy unless they say so. Against 9 binding energies of H, O and small molecules on Ru, Rh and Ir, derived from measurements, the mean absolute error was 0.33 eV (29% of the mean size) in rev-vdW-DF2, 0.49 (43%) in r²SCAN+rVV10, 0.33 (29%) in optB88-vdW and 0.29 (25%) in RPBE. In rev-vdW-DF2, all of them were too strong. RPBE's error is mostly that of NH₃ and two alkanes, which it binds too weakly or not at all. In rev-vdW-DF2, 7 differences between them of over 0.2 eV (0.61 on average) were 25% off, and 100% had the right sign. So rev-vdW-DF2 missed our pass mark (0.2 eV and 25%, with differences under 50% off and 85% right in sign). Trends between faces are barely tested. No measured case had a halogen, a precursor or a large ligand, or was on Mo or a compound. In all 26 whole reactions that were checked against tabulated enthalpies (of metal halides, carbonyls and RuO₄), all four methods put the way from the gaseous precursor to the film too far uphill, by a mean 1.6 to 1.9 eV a molecule (47% to 57% of the mean size). Their spread doesn't show this error, and how it's shared among the steps is unknown."], "members": [{"member": "Al₃Sc(111)", "rev-vdW-DF2": -0.64, "r²SCAN+rVV10": -0.74, "optB88-vdW": -0.53, "RPBE": -0.36}, {"member": "Al₃Ta(110)", "rev-vdW-DF2": -0.65, "r²SCAN+rVV10": -0.72, "optB88-vdW": -0.53, "RPBE": -0.38}, {"member": "D0₂₃-ZrAl₃(110)", "rev-vdW-DF2": -0.7, "r²SCAN+rVV10": -0.73, "optB88-vdW": -0.57, "RPBE": -0.4}, {"member": "γ-TiAl(110)", "rev-vdW-DF2": -0.47, "r²SCAN+rVV10": -0.56, "optB88-vdW": -0.35, "RPBE": -0.3}], "agreement": {"margin": 0.05, "all methods but RPBE": {"on_each_member's_sign": {"agree": 4, "disagree": 0}, "on_each_pair's_order": {"agree": 3, "disagree": 0, "too_close_to_tell": 3}}, "all methods": {"on_each_member's_sign": {"agree": 4, "disagree": 0}, "on_each_pair's_order": {"agree": 3, "disagree": 0, "too_close_to_tell": 3}}, "r²SCAN+rVV10 against rev-vdW-DF2": {"on_each_member's_sign": {"agree": 4, "disagree": 0}, "on_each_pair's_order": {"agree": 3, "disagree": 0, "too_close_to_tell": 3}, "mean_difference": -0.0725, "mean_absolute_difference_as_percent_of_the_mean_size": 11.8, "mean_absolute_difference_in_changes_between_members_as_percent_of_their_mean_size": 32.9}, "optB88-vdW against rev-vdW-DF2": {"on_each_member's_sign": {"agree": 4, "disagree": 0}, "on_each_pair's_order": {"agree": 3, "disagree": 0, "too_close_to_tell": 3}, "mean_difference": 0.12, "mean_absolute_difference_as_percent_of_the_mean_size": 19.5, "mean_absolute_difference_in_changes_between_members_as_percent_of_their_mean_size": 8.6}, "RPBE against rev-vdW-DF2": {"on_each_member's_sign": {"agree": 4, "disagree": 0}, "on_each_pair's_order": {"agree": 3, "disagree": 0, "too_close_to_tell": 3}, "mean_difference": 0.255, "mean_absolute_difference_as_percent_of_the_mean_size": 41.5, "mean_absolute_difference_in_changes_between_members_as_percent_of_their_mean_size": 57.1}}}, {"quantity": "the barrier, as the rise from the reactants to the highest of them, the top and the products, in eV", "methods_and_checks": ["Plane-wave PAW DFT. rev-vdW-DF2 made the structures and vibrations, from starts that learned potentials proposed, and r²SCAN+rVV10, optB88-vdW and RPBE are single points on those structures. optB88-vdW is close kin to rev-vdW-DF2, so their agreement shows little, and RPBE has no dispersion, so it binds large fragments too weakly. A star marks what is adsorbed. Each fragment is alone in its cell on a clean face, where a film that grows is crowded and rough. Energies are electronic, with no zero-point energy unless they say so. Against 15 barriers of small molecules on Ru, Rh, Ir and NiAl, derived from measurements (three are those of functionals that match molecular beams, one of them RPBE), the mean absolute error was 0.41 eV (46% of the mean size) in rev-vdW-DF2, 0.50 (55%) in r²SCAN+rVV10, 0.35 (39%) in optB88-vdW and 0.16 (18%) in RPBE. On average rev-vdW-DF2 put the 7 from the gas 0.56 eV (77%) too low, the 5 splittings on the surface 0.29 eV (31%) too low and the 3 recombinations 0.28 eV (22%) too high. In rev-vdW-DF2, 29 differences between them of over 0.2 eV (0.87 on average) were 58% off, and 86% had the right sign. So rev-vdW-DF2 missed our pass mark (0.2 eV and 25%, with differences under 50% off and 85% right in sign). RPBE met it. Trends between faces are barely tested. No measured case had a halogen, a precursor or a large ligand, or was on Mo or a silicide. In all 26 whole reactions that were checked against tabulated enthalpies (of metal halides, carbonyls and RuO₄), all four methods put the way from the gaseous precursor to the film too far uphill, by a mean 1.6 to 1.9 eV a molecule (47% to 57% of the mean size). Their spread doesn't show this error, and how it's shared among the steps is unknown."], "members": [{"member": "Al₃Sc(111)", "note": "The reactants are still whole on both sides of this saddle, so it only changes how they're bound.", "rev-vdW-DF2": 0.32, "r²SCAN+rVV10": 0.27, "optB88-vdW": 0.38, "RPBE": 0.44}, {"member": "Al₃Ta(110)", "note": "On the lowest proposed path DFT couldn't converge this step's saddle, so the barrier is only an estimate, which may be too high or too low.", "rev-vdW-DF2": 0.41, "r²SCAN+rVV10": 0.5, "optB88-vdW": 0.39, "RPBE": 0.44}, {"member": "Al₃Ti(110)", "note": "On the lowest proposed path DFT couldn't converge this step's saddle, so the barrier is only an estimate, which may be too high or too low.", "rev-vdW-DF2": 0.32, "r²SCAN+rVV10": 0.39, "optB88-vdW": 0.3, "RPBE": 0.33}, {"member": "D0₂₃-ZrAl₃(110)", "rev-vdW-DF2": 0.32, "r²SCAN+rVV10": 0.39, "optB88-vdW": 0.31, "RPBE": 0.38}, {"member": "γ-TiAl(110)", "note": "On the lowest proposed path DFT couldn't converge this step's saddle, so the barrier is only an estimate, which may be too high or too low. Further bonds part past its top.", "rev-vdW-DF2": 0.42, "r²SCAN+rVV10": 0.5, "optB88-vdW": 0.41, "RPBE": 0.41}], "agreement": {"margin": 0.05, "all methods but RPBE": {"on_each_member's_sign": {"agree": 5, "disagree": 0}, "on_each_pair's_order": {"agree": 4, "disagree": 2, "too_close_to_tell": 4}}, "all methods": {"on_each_member's_sign": {"agree": 5, "disagree": 0}, "on_each_pair's_order": {"agree": 3, "disagree": 2, "too_close_to_tell": 5}}, "r²SCAN+rVV10 against rev-vdW-DF2": {"on_each_member's_sign": {"agree": 5, "disagree": 0}, "on_each_pair's_order": {"agree": 6, "disagree": 0, "too_close_to_tell": 4}, "mean_difference": 0.052, "mean_absolute_difference_as_percent_of_the_mean_size": 20.1, "mean_absolute_difference_in_changes_between_members_as_percent_of_their_mean_size": 100.0}, "optB88-vdW against rev-vdW-DF2": {"on_each_member's_sign": {"agree": 5, "disagree": 0}, "on_each_pair's_order": {"agree": 4, "disagree": 0, "too_close_to_tell": 6}, "mean_difference": 0.0, "mean_absolute_difference_as_percent_of_the_mean_size": 6.7, "mean_absolute_difference_in_changes_between_members_as_percent_of_their_mean_size": 58.6}, "RPBE against rev-vdW-DF2": {"on_each_member's_sign": {"agree": 5, "disagree": 0}, "on_each_pair's_order": {"agree": 3, "disagree": 0, "too_close_to_tell": 7}, "mean_difference": 0.042, "mean_absolute_difference_as_percent_of_the_mean_size": 12.8, "mean_absolute_difference_in_changes_between_members_as_percent_of_their_mean_size": 106.9}}}]}